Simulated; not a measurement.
{"formula": "CaAg2Te2", "space_group": "P-3m1", "property": "large polarons", "method": {"name": "r²SCAN+rVV10, by Fröhlich's model and Feynman's solution of it, from the band masses, the Born charges and the vibrations at Γ, with the response to a field in r²SCAN", "program": "dft", "known_error": "In our tests on six simple semiconductors and halides, the electrons' coupling lay within 20% of the value that follows from measurements in five (listed by Devreese, arXiv:cond-mat/0004497) and was half of it in CuCl (whose measured phonon we took from memory), and holes, edges of d or f bands and compounds of Pb, Bi or Po weren't tested."}, "notes": ["Spin–orbit coupling is left out. Where an edge is made of the levels of Te, other than s levels, it can change that carrier's mass severalfold, and the other values change with the mass.", "Masses are in electron masses, at the polar phonons' energy from each band edge, and α is the Fröhlich coupling. The model leaves out short-range forces, which can trap a carrier whatever its α.", "The remaining notes are on the crystal's structure and ground state.", "r²SCAN+rVV10 puts Cu's and Ag's filled d levels too high, so such a compound's gap is typically 0.6 to 1.1 eV too narrow, and can close.", "With spin–orbit coupling a gap in r²SCAN+rVV10 is usually too narrow, so it needn't be nearer the real one than the gap without."], "caution": "Some of these results are doubtful; see the notes after them.", "values": {"electron_frohlich_coupling": 0.514, "electron_polaron_binding_meV": 11, "electron_polaron_mass_m_e": 0.17, "hole_frohlich_coupling": 0.872, "hole_polaron_binding_meV": 18, "hole_polaron_mass_m_e": 0.55, "mean_longitudinal_polar_phonon_meV": 21}, "structure": {"cell": {"a": 4.551, "c": 7.538}, "sites": [["Ag", "2d", "1/3", "2/3", 0.392], ["Ca", "1a", 0, 0, 0], ["Te", "2d", "1/3", "2/3", 0.7676]], "relaxed_in": "r²SCAN+rVV10", "starting_structure": "a calculated one from the Alexandria database"}, "ground_state": {"method": "r²SCAN+rVV10", "program": "dft", "energy_above_hull_meV_per_atom": 23, "magnetic_order": "none"}, "notes_on_the_results": {"notes": ["ε∞ is 8.07 and ε₀ is 13.6, and 1/ε∞ − 1/ε₀, as a mean over directions, is 0.0502. The longitudinal polar modes that screen most lie between 10 and 26 meV.", "Electrons, at Γ: the conductivity mass is 0.15, and α uses ⟨√m⟩² = 0.15. Summed over the polar modes, α is 0.51, and with a mean phonon of 21 meV the length √(ħ/2mω) is 34.9 Å. The polaron is bound by 10.7 meV, and its mass is 0.17.", "Holes, at Γ: the conductivity mass is 0.47, and α uses ⟨√m⟩² = 0.45, over 2 bands. Summed over the polar modes, α is 0.87, and with a mean phonon of 21 meV the length √(ħ/2mω) is 20.2 Å. The polaron is bound by 18.3 meV, and its mass is 0.55. By direction and band, the masses run from about 0.13 to 1.2 or more, so one mass stands for them only roughly.", "With so narrow a calculated gap, ε∞ and a light band's mass can be far off, and the polarons' values with them."]}, "run_times": {"this_property": ["r²SCAN+rVV10 finite-difference Γ-point phonons with their ground state (5 atoms, 196 k-points): 17 s on 16 vCPUs (AMD EPYC).", "r²SCAN DFPT permittivity and Born charges with their ground state (5 atoms, 196 k-points, further k-points of its own for the field's response): 18 s on 16 vCPUs (AMD EPYC).", "r²SCAN+rVV10 single point with band energies (5 atoms, 75 k-points, bands at 56 k-points): 8 s on 4 vCPUs (AMD EPYC).", "Together these used 9.9 vCPU-minutes."]}}